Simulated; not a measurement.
{"formula": "Bi2TeSe2", "space_group": "R3m", "property": "electronic permittivity and Born charges", "method": {"name": "HSE06 perturbation theory, with the ions held, on the structure from r²SCAN+rVV10", "program": "dft", "known_error": "In our tests of HSE06 on 19 crystals without moments, the electronic permittivity was typically 2% from the measured one, and at worst 35% too low."}, "notes": ["Those differ slightly, which adds to the error of any difference between the runs, and can by itself fail a check.", "The indices and the reflectance, at normal incidence, hold well below the gap and above the vibrations, and the polarisability is by Clausius and Mossotti's relation. A single permittivity is a mean over directions, and the single index and the reflectance follow from the mean electronic permittivity. The principal indices are listed lowest first, and the birefringence is their spread.", "Tensors have x along a and y in the plane of a and b, and a Born tensor is that of the atom at its site's listed position, with a row for each direction of the field. An element's sites are numbered in the structure's order.", "The structure's stability wasn't tested in HSE06.", "The remaining notes are on the crystal's structure and ground state.", "The ground state's two gaps alone don't show whether spin–orbit coupling has inverted the bands.", "Without spin–orbit coupling, the gap in r²SCAN+rVV10 of a compound of Pb, Bi or Po can be far wider than the real one, as it is in PbTe and Bi₂Te₃.", "With spin–orbit coupling a gap in r²SCAN+rVV10 is usually too narrow, unless the bands are inverted, so it needn't be nearer the real one than the gap without."], "caution": "Some of these results are doubtful; see the notes after them.", "values": {"electronic_permittivity": 17.3, "refractive_index": 4.15, "principal_refractive_indices": [3.509, 4.441, 4.441], "birefringence": 0.932, "reflectance_below_the_gap": 0.374, "electronic_polarisability_Å3_per_formula_unit": 31.2, "electronic_permittivity_tensor": [[19.7, 0, 0], [0, 19.7, 0], [0, 0, 12.3]], "born_charges_e": [{"site": "Bi1", "mean": 4.82, "tensor": [[5.94, 0, 0], [0, 5.94, 0], [0, 0, 2.6]]}, {"site": "Bi2", "mean": 5.75, "tensor": [[7.26, 0, 0], [0, 7.26, 0], [0, 0, 2.74]]}, {"site": "Te", "mean": -2.2, "tensor": [[-3.09, 0, 0], [0, -3.09, 0], [0, 0, -0.42]]}, {"site": "Se1", "mean": -4.81, "tensor": [[-5.45, 0, 0], [0, -5.45, 0], [0, 0, -3.53]]}, {"site": "Se2", "mean": -3.57, "tensor": [[-4.66, 0, 0], [0, -4.66, 0], [0, 0, -1.4]]}]}, "structure": {"cell": {"a": 4.223, "c": 30.063}, "sites": [["Bi", "3a", 0, 0, 0], ["Bi", "3a", 0, 0, 0.2074], ["Te", "3a", 0, 0, 0.3927], ["Se", "3a", 0, 0, 0.6028], ["Se", "3a", 0, 0, 0.8235]], "relaxed_in": "r²SCAN+rVV10", "starting_structure": "a calculated one from the Materials Project"}, "ground_state": {"method": "r²SCAN+rVV10", "program": "dft", "energy_above_hull_meV_per_atom": 1, "magnetic_order": "none"}, "notes_on_the_results": {"notes": ["The field's first k-mesh was too coarse, so HSE06's response is from a finer one.", "Where the gap without exact exchange is narrow or closed, as it is here, HSE06's electronic permittivity can be far off. In our test on PbS, as HSE06 relaxed it, it was 24% too low.", "Spin–orbit coupling more than halves the gap in r²SCAN+rVV10, so these values, which leave it out, may be far off.", "The remaining notes are on the crystal's structure and ground state.", "Learned potentials relaxed some other structures of this formula and put them higher, and DFT didn't calculate them, so one may still be lower."]}, "run_times": {"this_property": ["HSE06 single point (5 atoms, 50 k-points): 16 s on 16 vCPUs (AMD EPYC).", "HSE06 DFPT permittivity and Born charges with their ground state (5 atoms, 50 k-points): 5.8 min on 16 vCPUs (AMD EPYC).", "HSE06 DFPT permittivity and Born charges with their ground state (5 atoms, 256 k-points, 256-point k-mesh for the field's response in a reduced basis, 3,872-point k-mesh for the sum of the electric susceptibility, 3×3×3 k-mesh for the exact exchange in that response): 31 min on 32 vCPUs (Intel Xeon).", "r²SCAN DFPT permittivity and Born charges with their ground state (5 atoms, 50 k-points): 72 s on 4 vCPUs (AMD EPYC).", "r²SCAN DFPT permittivity and Born charges with their ground state (5 atoms, 338 k-points, further k-points of its own for the field's response): 55 s on 16 vCPUs (AMD EPYC).", "Together these used 18 vCPU-hours."]}}